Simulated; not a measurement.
{"formula": "Sc3WB7", "space_group": "Cmcm", "property": "Bader charges", "method": {"name": "r²SCAN, with Bader's analysis of the density", "program": "our DFT code", "known_error": "In our tests on over 100 crystals, our DFT code's and VASP's mean charges of an element differed by 0.01 e in the median, and by about 0.3 e at most, in perchlorates, where our DFT code's match a calculation with all the electrons."}, "notes": ["Sites are numbered by element in the order of the structure's list, and are given only where an element's atoms differ by 0.05 e or more.", "A Bader charge is not an oxidation state: in a salt it's usually smaller, and in an alloy it also counts how the atoms share the space.", "Our own script averages the atoms' charges, and gives any maximum of the density on a bond between two like atoms of a non-metal or metalloid to those atoms.", "Electrons between the atoms, as in an electride, count as an atom's unless the density has a maximum there.", "The values leave out spin–orbit coupling."], "values": {"mean_charges_e": {"Sc": 1.6, "W": 0.85, "B": -0.81}, "charges_of_unlike_sites_e": {"B1": -1.13, "B2": -0.79, "B3": -0.76, "B4": -0.71}, "mean_basin_volumes_Å3": {"Sc": 9.9, "W": 13.1, "B": 10.3}}, "structure": {"cell": {"a": 3.309, "b": 15.102, "c": 9.167}, "sites": [["Sc", "4c", 0, 0.2457, 0.25], ["Sc", "8f", 0, 0.1077, 0.5566], ["W", "4c", 0, 0.051, 0.25], ["B", "4c", 0, 0.4438, 0.25], ["B", "8f", 0, 0.2714, 0.5329], ["B", "8f", 0, 0.3638, 0.6467], ["B", "8f", 0, 0.484, 0.59]], "relaxed_in": "r²SCAN", "starting_structure": "a calculated one from the Alexandria database"}, "ground_state": {"method": "r²SCAN", "program": "our DFT code", "energy_above_hull_meV_per_atom": 62, "magnetic_order": "none"}, "run_times": {"this_property": ["Our DFT code, r²SCAN single point with Bader charges (22 atoms, 450 k-points): 12 s on 16 vCPUs (AMD EPYC)."]}}